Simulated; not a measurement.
{"formula": "Ti8In4BN3", "space_group": "P-3m1", "property": "electric field gradients and quadrupole couplings", "method": {"name": "r²SCAN", "program": "dft", "known_error": "In our tests on 74 crystals, 83 quadrupole couplings of various elements lay typically 10% from the measured ones, and within 25% four times in five, though small ones can be far off."}, "notes": ["The gradients are for atoms at rest. Vzz is the tensor's principal value of largest size. A coupling is the size of eQVzz/h, for the isotope's tabulated quadrupole moment Q (Stone, IAEA, INDC(NDS)-0833, 2021). A site's number counts its element's sites in the structure's order.", "Spin–orbit coupling is left out, which can move the gradients at and beside In. In our tests it moved some heavy elements' by next to nothing, and Bi's in Bi₂Se₃ by over half."], "structure": {"cell": {"a": 3.125, "c": 28.003}, "sites": [["Ti", "2d", "1/3", "2/3", 0.0426], ["Ti", "2d", "1/3", "2/3", 0.2153], ["Ti", "2d", "1/3", "2/3", 0.5383], ["Ti", "2d", "1/3", "2/3", 0.708], ["In", "2d", "1/3", "2/3", 0.3768], ["In", "2d", "1/3", "2/3", 0.8704], ["B", "1a", 0, 0, 0], ["N", "1b", 0, 0, 0.5], ["N", "2c", 0, 0, 0.2534]], "relaxed_in": "r²SCAN", "starting_structure": "a calculated one, made by putting other elements into a structure from the Materials Project or the Crystallography Open Database and relaxing it with the learned potential PET-OMat"}, "values": {"sites": {"Ti1": {"Vzz_1e21_V_per_m2": 3.35, "asymmetry": 0.0, "isotope": "49Ti", "quadrupole_coupling_size_MHz": 20.0, "highest_NQR_line_MHz": 4.28}, "Ti2": {"Vzz_1e21_V_per_m2": 1.73, "asymmetry": 0.0, "isotope": "49Ti", "quadrupole_coupling_size_MHz": 10.3, "highest_NQR_line_MHz": 2.21}, "Ti3": {"Vzz_1e21_V_per_m2": 2.01, "asymmetry": 0.0, "isotope": "49Ti", "quadrupole_coupling_size_MHz": 12.0, "highest_NQR_line_MHz": 2.57}, "Ti4": {"Vzz_1e21_V_per_m2": 1.91, "asymmetry": 0.0, "isotope": "49Ti", "quadrupole_coupling_size_MHz": 11.4, "highest_NQR_line_MHz": 2.45}, "In1": {"Vzz_1e21_V_per_m2": -23.3, "asymmetry": 0.0, "Vzz_axis": "along c", "isotope": "115In", "quadrupole_coupling_size_MHz": 435, "highest_NQR_line_MHz": 72.5}, "In2": {"Vzz_1e21_V_per_m2": -23.6, "asymmetry": 0.0, "Vzz_axis": "along c", "isotope": "115In", "quadrupole_coupling_size_MHz": 441, "highest_NQR_line_MHz": 73.5}, "B": {"Vzz_1e21_V_per_m2": 0.12, "asymmetry": 0.0, "isotope": "11B", "quadrupole_coupling_size_MHz": 0.114, "highest_NQR_line_MHz": 0.057}, "N1": {"Vzz_1e21_V_per_m2": -0.35, "asymmetry": 0.0, "isotope": "14N", "quadrupole_coupling_size_MHz": 0.175, "highest_NQR_line_MHz": 0.131}, "N2": {"Vzz_1e21_V_per_m2": -0.34, "asymmetry": 0.0, "isotope": "14N", "quadrupole_coupling_size_MHz": 0.17, "highest_NQR_line_MHz": 0.127}}}, "ground_state": {"method": "r²SCAN", "program": "dft", "energy_above_hull_meV_per_atom": 37, "magnetic_order": "none"}, "notes_on_the_results": {"notes": ["By Löwdin's projections, In1's p orbital along the axis of Vzz holds 1.09 electrons, and the two across it 0.67 each on average; In2's p orbital along the axis of Vzz holds 1.08 electrons, and the two across it 0.66 each on average. These counts move charge from anions to cations, so they compare only between sites with like neighbours, and to about 0.03 electron. In our tests such counts followed large changes of a gradient, but not always those of about 10%.", "At Ti1, Ti2, Ti3, Ti4, B, N1 and N2, a coarser mesh of k-points may change the gradient by up to a quarter, or by 0.04 × 10²¹ V/m² where it is small."]}, "run_times": {"this_property": ["r²SCAN single point with electric field gradients, 2 runs (16 atoms): 11 s (512 k-points) and 24 s (882 k-points) on 16 vCPUs (AMD EPYC).", "r²SCAN single point (16 atoms, 512 k-points): 14 s on 16 vCPUs (AMD EPYC).", "Together these used 13 vCPU-minutes."]}}